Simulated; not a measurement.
{"formula": "Mg5ZrRh6", "space_group": "Cmmm", "property": "plasma frequency and Fermi velocity", "method": {"name": "r²SCAN", "program": "The DFT code and BoltzTraP2 26.3.1", "known_error": "In our tests on 28 metals, its plasma frequencies missed the measured ones by 13% in the median and were mostly too high, most of all in the magnets Fe and FeSn, at 1.7 and 2.6 times the measured."}, "notes": ["BoltzTraP2 interpolated the bands from 192 irreducible k-points. The sums over the Fermi surface are at 300 K, without spin–orbit coupling. The plasma frequency is Drude's, unscreened. All electrons are taken to have one mean free path λ, which isn't calculated. Correlations that make electrons heavier are left out."], "values": {"plasma_frequency_eV": 5.16, "rms_fermi_velocity_1e5_m_per_s": 6.31, "resistivity_times_mean_free_path_1e-16_ohm_m2": 12.1, "lowest_plasma_frequency_eV": 4.97, "highest_plasma_frequency_eV": 5.4, "resistivity_times_mean_free_path_along_best_axis_1e-16_ohm_m2": 11.4, "resistivity_times_mean_free_path_along_worst_axis_1e-16_ohm_m2": 12.9}, "structure": {"cell": {"a": 4.419, "b": 13.191, "c": 6.258}, "sites": [["Mg", "2a", 0, 0, 0], ["Mg", "4i", 0, 0.3333, 0], ["Mg", "4j", 0, 0.3297, 0.5], ["Zr", "2d", 0, 0, 0.5], ["Rh", "4l", 0, 0.5, 0.249], ["Rh", "8n", 0, 0.1658, 0.2492]], "relaxed_in": "r²SCAN", "starting_structure": "a calculated one from the Alexandria database"}, "ground_state": {"method": "r²SCAN", "program": "dft", "energy_above_hull_meV_per_atom": 0, "magnetic_order": "none"}, "notes_on_the_results": {"notes": ["The plasma frequency is 5.40 eV along a, 5.09 along c and 4.97 along b, with a root mean square of 5.16. On their own k-mesh, these sums have 0.39 states per eV and atom at the Fermi level.", "The resistivity times λ is 11.4 × 10⁻¹⁶ Ω m² along a, 12.0 along c and 12.9 along b, with a harmonic mean of 12.1."]}, "run_times": {"this_property": ["r²SCAN single point with band energies, 3 runs (12 atoms, 270 k-points): from 10 s (bands at 83 k-points) to 16 s (bands at 320 k-points) on 16 vCPUs (AMD EPYC), summing to 38 s.", "BoltzTraP2, band interpolation and Boltzmann transport, 2 runs (12 atoms, 6 bands): 7 s (83 irreducible k-points) and 8 s (192 irreducible k-points) on 4 vCPUs (AMD EPYC).", "Together these used 11 vCPU-minutes."]}}